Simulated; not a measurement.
{"formula": "ZnNiO(AsO4)", "space_group": "Pnma", "property": "effective masses", "method": {"name": "r²SCAN+U without spin–orbit coupling or phonons, as the bare bands' conductivity masses, averaged over each edge's carriers at 300 K", "program": "The DFT code and BoltzTraP2 26.3.1", "known_error": "We have no test on magnets, whose masses depend strongly on the functional and the U."}, "notes": ["A carrier's mass is the harmonic mean over directions.", "The distance to the next band is the least at one k-point, among the states within 0.1 eV of the edge.", "A density-of-states mass is that of one band with both spins which would hold as many carriers.", "The moments are held in their order, which a real crystal may have lost at 300 K. Another order, even of nearly the same energy, can halve or double a heavy mass.", "These masses can depend strongly on the U, and with the same U two codes differed by a quarter in one of our tests. Real carriers in such a crystal may hop as small polarons, which are left out.", "Coordinates of k are in the reciprocal axes of the conventional cell.", "The remaining notes are on the crystal's structure and ground state.", "In our tests on oxides, the gap in r²SCAN with a U missed measured ones by 0.5 eV on average, and was about as often too wide as too narrow.", "r²SCAN+U can choose the wrong magnetic order, or give one to a crystal that really has none."], "caution": "Some of these results are doubtful; see the notes after them.", "values": {"electron_mass_mₑ": 0.81, "electron_masses_by_direction_mₑ": {"along b": 0.63, "along c": 0.87, "along a": 1.0}, "electron_density_of_states_mass_mₑ": 0.78, "effective_density_of_conduction_states_at_300_K_per_cm3": 1.7e+19, "conduction_bottom_at": "zone-boundary point k = (0, 0.5, 0.5)", "distance_to_the_next_conduction_band_of_its_spin_eV": 0.0, "distance_to_the_conduction_bottom_of_the_other_spin_eV": 1.98, "hole_mass_mₑ": 1.5, "hole_masses_by_direction_mₑ": {"along a": 1.3, "along c": 1.5, "along b": 1.6}, "hole_density_of_states_mass_mₑ": 0.89, "effective_density_of_valence_states_at_300_K_per_cm3": 2.1e+19, "valence_top_at": "Γ", "distance_to_the_next_valence_band_of_its_spin_eV": 0.15, "distance_to_the_valence_top_of_the_other_spin_eV": 0.24}, "structure": {"cell": {"a": 7.805, "b": 5.953, "c": 8.079}, "sites": [["Zn", "4c", 0.0081, 0.25, 0.3103], ["Ni", "4a", 0, 0, 0], ["As", "4c", 0.3446, 0.25, 0.8202], ["O", "4c", 0.0031, 0.25, 0.5406], ["O", "4c", 0.1476, 0.25, 0.9059], ["O", "4c", 0.3925, 0.25, 0.4047], ["O", "8d", 0.1413, 0.5119, 0.2042]], "relaxed_in": "r²SCAN+U (U = 2.4 eV on Ni)", "starting_structure": "a calculated one from the Alexandria database"}, "ground_state": {"method": "r²SCAN+U", "program": "dft", "energy_above_hull_meV_per_atom": 77, "magnetic_order": "ferromagnetic"}, "notes_on_the_results": {"notes": ["Two bands of one spin meet at the conduction bottom, to within 5 meV.", "The gap of these bands, 0.41 eV, is well under HSE06's, 1.88, but HSE06 can overstate the gaps of such compounds, so either may be the nearer.", "The real crystal may be a metal, without these band edges.", "The remaining notes are on the crystal's structure and ground state.", "The gap depends on the magnetic order: on the k-points of the final runs in r²SCAN+U, an order with opposed spins at +2.1 meV per Ni has a gap about 0.5 eV wider than the given order's."]}, "run_times": {"this_property": ["r²SCAN+U single point with band energies, 7 runs (32 atoms, 128 k-points, spin-polarised): from 40 s (bands at 39 k-points) to 2.3 min (bands at 160 k-points) on 16 vCPUs (AMD EPYC), summing to 12 min.", "BoltzTraP2, band interpolation and Boltzmann transport (32 atoms, 12 bands, 409 irreducible k-points): 5 s on 4 vCPUs (AMD EPYC).", "Together these used 3.1 vCPU-hours."]}}